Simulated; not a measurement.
{"series": "Ions by the loss of OiPr from MCl(OiPr), in the gas", "what_changes": "the central atom, M", "about": "These values are gathered from the members' own records, and the series may have further members that aren't given here. A pair of members is compared in the methods that have both. The methods disagree on it if two put it in opposite orders, each by more than any stated margin, and it's otherwise too close to tell if one is within that margin. Signs are counted likewise. A percentage is null where the mean size is within the margin. Agreement between methods doesn't show that they're right.", "quantities": [{"quantity": "the threshold at 0 K of dissociative attachment, with the electron on what is lost, in eV", "methods_and_checks": ["A threshold is the least energy that an electron has to bring for the parts at rest, with no barrier or resonance calculated, and a negative one means that the step gives out energy. Single points in PySCF, in a triple-zeta basis with diffuse functions (quadruple zeta for CCSD(T)), on ωB97X-D3(BJ) structures, with a shared spin–orbit shift and, unless the value is vertical, zero-point energy. A member may never have been made. Each ion has the lowest form that any start reached. Other isomers weren't searched for, and may lie lower. Thresholds of attachment aren't checked against measurements."], "members": [{"member": "e⁻ + MgCl(OiPr) → MgCl + OiPr⁻", "ωB97M-V": 2.39, "PBE0-D3(BJ)": 2.19, "r²SCAN-D4": 2.17, "B2GP-PLYP-D3(BJ)": 2.34, "CCSD(T)": 2.42}, {"member": "e⁻ + ZnCl(OiPr) → ZnCl + OiPr⁻", "ωB97M-V": 1.85, "PBE0-D3(BJ)": 1.78, "r²SCAN-D4": 1.77, "B2GP-PLYP-D3(BJ)": 1.87, "CCSD(T)": 2.05}, {"member": "e⁻ + BCl(OiPr) → BCl + OiPr⁻", "ωB97M-V": 2.38, "PBE0-D3(BJ)": 2.75, "r²SCAN-D4": 2.76, "B2GP-PLYP-D3(BJ)": 2.58, "CCSD(T)": 2.3}, {"member": "e⁻ + AlCl(OiPr) → AlCl + OiPr⁻", "ωB97M-V": 0.93, "PBE0-D3(BJ)": 1.21, "r²SCAN-D4": 1.34, "B2GP-PLYP-D3(BJ)": 1.18, "CCSD(T)": 1.09}, {"member": "e⁻ + GaCl(OiPr) → GaCl + OiPr⁻", "ωB97M-V": -0.28, "PBE0-D3(BJ)": -0.13, "r²SCAN-D4": -0.05, "B2GP-PLYP-D3(BJ)": -0.13, "CCSD(T)": -0.21}, {"member": "e⁻ + InCl(OiPr) → InCl + OiPr⁻", "ωB97M-V": -0.61, "PBE0-D3(BJ)": -0.53, "r²SCAN-D4": -0.45, "B2GP-PLYP-D3(BJ)": -0.62, "CCSD(T)": -0.65}, {"member": "e⁻ + SeCl(OiPr) → SeCl + OiPr⁻", "ωB97M-V": 0.63, "PBE0-D3(BJ)": 0.67, "r²SCAN-D4": 0.61, "B2GP-PLYP-D3(BJ)": 0.66, "CCSD(T)": 0.68}, {"member": "e⁻ + TeCl(OiPr) → TeCl + OiPr⁻", "ωB97M-V": 0.52, "PBE0-D3(BJ)": 0.56, "r²SCAN-D4": 0.49, "B2GP-PLYP-D3(BJ)": 0.58, "CCSD(T)": 0.59}], "agreement": {"margin": 0.05, "all methods": {"on_each_member's_sign": {"agree": 7, "disagree": 0, "too_close_to_tell": 1}, "on_each_pair's_order": {"agree": 27, "disagree": 1}}, "PBE0-D3(BJ) against ωB97M-V": {"on_each_member's_sign": {"agree": 8, "disagree": 0}, "on_each_pair's_order": {"agree": 27, "disagree": 0, "too_close_to_tell": 1}, "mean_difference": 0.0862, "mean_absolute_difference_as_percent_of_the_mean_size": 12.8, "mean_absolute_difference_in_changes_between_members_as_percent_of_their_mean_size": 15.8}, "r²SCAN-D4 against ωB97M-V": {"on_each_member's_sign": {"agree": 7, "disagree": 0, "too_close_to_tell": 1}, "on_each_pair's_order": {"agree": 27, "disagree": 0, "too_close_to_tell": 1}, "mean_difference": 0.104, "mean_absolute_difference_as_percent_of_the_mean_size": 16.0, "mean_absolute_difference_in_changes_between_members_as_percent_of_their_mean_size": 19.9}, "B2GP-PLYP-D3(BJ) against ωB97M-V": {"on_each_member's_sign": {"agree": 8, "disagree": 0}, "on_each_pair's_order": {"agree": 27, "disagree": 0, "too_close_to_tell": 1}, "mean_difference": 0.0812, "mean_absolute_difference_as_percent_of_the_mean_size": 8.0, "mean_absolute_difference_in_changes_between_members_as_percent_of_their_mean_size": 9.3}, "CCSD(T) against ωB97M-V": {"on_each_member's_sign": {"agree": 8, "disagree": 0}, "on_each_pair's_order": {"agree": 27, "disagree": 0, "too_close_to_tell": 1}, "mean_difference": 0.0575, "mean_absolute_difference_as_percent_of_the_mean_size": 7.3, "mean_absolute_difference_in_changes_between_members_as_percent_of_their_mean_size": 8.0}}}, {"quantity": "the threshold at 0 K of dissociative ionisation, in eV", "methods_and_checks": ["A threshold is the least energy that an electron has to bring for the parts at rest, with no barrier or resonance calculated, and a negative one means that the step gives out energy. Single points in PySCF, in a triple-zeta basis with diffuse functions (quadruple zeta for CCSD(T)), on ωB97X-D3(BJ) structures, with a shared spin–orbit shift and, unless the value is vertical, zero-point energy. A member may never have been made. Each ion has the lowest form that any start reached. Other isomers weren't searched for, and may lie lower. The check that follows covers only the members that are marked as within it. On 16 measured thresholds of dissociative ionisation (of halomethanes, three hydrides and three carbonyls), ωB97M-V is off by a mean of 0.25 eV (2.1%), which passes the limit of 3% that was set beforehand, as do its trends."], "members": [{"member": "e⁻ + MgCl(OiPr) → MgCl⁺ + OiPr + 2 e⁻", "ωB97M-V": 11.74, "PBE0-D3(BJ)": 11.65, "r²SCAN-D4": 11.63, "B2GP-PLYP-D3(BJ)": 11.87, "CCSD(T)": 11.95}, {"member": "e⁻ + ZnCl(OiPr) → ZnCl⁺ + OiPr + 2 e⁻", "ωB97M-V": 12.45, "PBE0-D3(BJ)": 12.38, "r²SCAN-D4": 12.57, "B2GP-PLYP-D3(BJ)": 12.57, "CCSD(T)": 12.74}, {"member": "e⁻ + BCl(OiPr) → BCl⁺ + OiPr + 2 e⁻", "ωB97M-V": 14.04, "PBE0-D3(BJ)": 14.08, "r²SCAN-D4": 13.98, "B2GP-PLYP-D3(BJ)": 14.09, "CCSD(T)": 14.12}, {"member": "e⁻ + AlCl(OiPr) → AlCl⁺ + OiPr + 2 e⁻", "ωB97M-V": 11.95, "PBE0-D3(BJ)": 11.97, "r²SCAN-D4": 11.98, "B2GP-PLYP-D3(BJ)": 12.09, "CCSD(T)": 12.17}, {"member": "e⁻ + GaCl(OiPr) → GaCl⁺ + OiPr + 2 e⁻", "ωB97M-V": 11.37, "PBE0-D3(BJ)": 11.32, "r²SCAN-D4": 11.45, "B2GP-PLYP-D3(BJ)": 11.49, "CCSD(T)": 11.56}, {"member": "e⁻ + SeCl(OiPr) → SeCl⁺ + OiPr + 2 e⁻", "ωB97M-V": 11.69, "PBE0-D3(BJ)": 11.58, "r²SCAN-D4": 11.52, "B2GP-PLYP-D3(BJ)": 11.71, "CCSD(T)": 11.83}, {"member": "e⁻ + TeCl(OiPr) → TeCl⁺ + OiPr + 2 e⁻", "ωB97M-V": 11.13, "PBE0-D3(BJ)": 11.02, "r²SCAN-D4": 10.95, "B2GP-PLYP-D3(BJ)": 11.17, "CCSD(T)": 11.26}], "agreement": {"margin": 0.05, "all methods": {"on_each_member's_sign": {"agree": 7, "disagree": 0}, "on_each_pair's_order": {"agree": 20, "disagree": 0, "too_close_to_tell": 1}}, "PBE0-D3(BJ) against ωB97M-V": {"on_each_member's_sign": {"agree": 7, "disagree": 0}, "on_each_pair's_order": {"agree": 20, "disagree": 0, "too_close_to_tell": 1}, "mean_difference": -0.0529, "mean_absolute_difference_as_percent_of_the_mean_size": 0.6, "mean_absolute_difference_in_changes_between_members_as_percent_of_their_mean_size": 6.7}, "r²SCAN-D4 against ωB97M-V": {"on_each_member's_sign": {"agree": 7, "disagree": 0}, "on_each_pair's_order": {"agree": 20, "disagree": 0, "too_close_to_tell": 1}, "mean_difference": -0.0414, "mean_absolute_difference_as_percent_of_the_mean_size": 0.9, "mean_absolute_difference_in_changes_between_members_as_percent_of_their_mean_size": 13.8}, "B2GP-PLYP-D3(BJ) against ωB97M-V": {"on_each_member's_sign": {"agree": 7, "disagree": 0}, "on_each_pair's_order": {"agree": 20, "disagree": 0, "too_close_to_tell": 1}, "mean_difference": 0.0886, "mean_absolute_difference_as_percent_of_the_mean_size": 0.7, "mean_absolute_difference_in_changes_between_members_as_percent_of_their_mean_size": 5.5}, "CCSD(T) against ωB97M-V": {"on_each_member's_sign": {"agree": 7, "disagree": 0}, "on_each_pair's_order": {"agree": 20, "disagree": 0, "too_close_to_tell": 1}, "mean_difference": 0.18, "mean_absolute_difference_as_percent_of_the_mean_size": 1.5, "mean_absolute_difference_in_changes_between_members_as_percent_of_their_mean_size": 7.9}}}, {"quantity": "the threshold at 0 K of dissociative attachment, with the electron on what remains, in eV", "methods_and_checks": ["A threshold is the least energy that an electron has to bring for the parts at rest, with no barrier or resonance calculated, and a negative one means that the step gives out energy. Single points in PySCF, in a triple-zeta basis with diffuse functions (quadruple zeta for CCSD(T)), on ωB97X-D3(BJ) structures, with a shared spin–orbit shift and, unless the value is vertical, zero-point energy. A member may never have been made. Each ion has the lowest form that any start reached. Other isomers weren't searched for, and may lie lower. Thresholds of attachment aren't checked against measurements."], "members": [{"member": "e⁻ + MgCl(OiPr) → MgCl⁻ + OiPr", "ωB97M-V": 2.49, "PBE0-D3(BJ)": 2.31, "r²SCAN-D4": 2.46, "B2GP-PLYP-D3(BJ)": 2.64, "CCSD(T)": 2.67}, {"member": "e⁻ + ZnCl(OiPr) → ZnCl⁻ + OiPr", "ωB97M-V": 1.42, "PBE0-D3(BJ)": 1.35, "r²SCAN-D4": 1.4, "B2GP-PLYP-D3(BJ)": 1.55, "CCSD(T)": 1.72}, {"member": "e⁻ + BCl(OiPr) → BCl⁻ + OiPr", "ωB97M-V": 4.23, "PBE0-D3(BJ)": 4.26, "r²SCAN-D4": 4.23, "B2GP-PLYP-D3(BJ)": 4.42, "CCSD(T)": 4.26}, {"member": "e⁻ + AlCl(OiPr) → AlCl⁻ + OiPr", "ωB97M-V": 2.65, "PBE0-D3(BJ)": 2.57, "r²SCAN-D4": 2.69, "B2GP-PLYP-D3(BJ)": 2.87, "CCSD(T)": 2.78}, {"member": "e⁻ + GaCl(OiPr) → GaCl⁻ + OiPr", "ωB97M-V": 1.29, "PBE0-D3(BJ)": 1.23, "r²SCAN-D4": 1.3, "B2GP-PLYP-D3(BJ)": 1.48, "CCSD(T)": 1.43}, {"member": "e⁻ + SeCl(OiPr) → SeCl⁻ + OiPr", "ωB97M-V": -0.04, "PBE0-D3(BJ)": -0.04, "r²SCAN-D4": -0.06, "B2GP-PLYP-D3(BJ)": 0.06, "CCSD(T)": 0.07}, {"member": "e⁻ + TeCl(OiPr) → TeCl⁻ + OiPr", "ωB97M-V": -0.05, "PBE0-D3(BJ)": -0.07, "r²SCAN-D4": -0.08, "B2GP-PLYP-D3(BJ)": 0.09, "CCSD(T)": 0.09}], "agreement": {"margin": 0.05, "all methods": {"on_each_member's_sign": {"agree": 5, "disagree": 2}, "on_each_pair's_order": {"agree": 20, "disagree": 0, "too_close_to_tell": 1}}, "PBE0-D3(BJ) against ωB97M-V": {"on_each_member's_sign": {"agree": 5, "disagree": 0, "too_close_to_tell": 2}, "on_each_pair's_order": {"agree": 20, "disagree": 0, "too_close_to_tell": 1}, "mean_difference": -0.0543, "mean_absolute_difference_as_percent_of_the_mean_size": 3.6, "mean_absolute_difference_in_changes_between_members_as_percent_of_their_mean_size": 4.3}, "r²SCAN-D4 against ωB97M-V": {"on_each_member's_sign": {"agree": 5, "disagree": 0, "too_close_to_tell": 2}, "on_each_pair's_order": {"agree": 20, "disagree": 0, "too_close_to_tell": 1}, "mean_difference": -0.00714, "mean_absolute_difference_as_percent_of_the_mean_size": 1.2, "mean_absolute_difference_in_changes_between_members_as_percent_of_their_mean_size": 1.6}, "B2GP-PLYP-D3(BJ) against ωB97M-V": {"on_each_member's_sign": {"agree": 5, "disagree": 0, "too_close_to_tell": 2}, "on_each_pair's_order": {"agree": 20, "disagree": 0, "too_close_to_tell": 1}, "mean_difference": 0.16, "mean_absolute_difference_as_percent_of_the_mean_size": 9.2, "mean_absolute_difference_in_changes_between_members_as_percent_of_their_mean_size": 2.7}, "CCSD(T) against ωB97M-V": {"on_each_member's_sign": {"agree": 5, "disagree": 0, "too_close_to_tell": 2}, "on_each_pair's_order": {"agree": 20, "disagree": 0, "too_close_to_tell": 1}, "mean_difference": 0.147, "mean_absolute_difference_as_percent_of_the_mean_size": 8.5, "mean_absolute_difference_in_changes_between_members_as_percent_of_their_mean_size": 4.9}}}]}